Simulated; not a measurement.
{"formula": "Cs3LiU2S6", "space_group": "C2/m", "property": "band gap", "method": {"name": "HSE06, without phonons or spin–orbit coupling", "program": "dft", "known_error": "We have no test on such magnets, and in our tests on four magnetic dioxides of actinides HSE06 missed the measured gap by 0.3 eV on average."}, "notes": ["HSE06 with spin–orbit coupling isn't set up here for magnets.", "Spin–orbit coupling, which is left out, splits a partly filled f shell, and may change this gap markedly.", "Coordinates of k are in the reciprocal axes of the conventional cell.", "The remaining notes are on the crystal's structure and ground state.", "A partly filled 5f shell has several states in r²SCAN, and a calculation can end in one that is up to 0.1 eV per atom above the lowest, with another gap and another ranking of the magnetic orders.", "The ground state's moments on uranium are the spins alone, without the orbital moments that spin–orbit coupling brings. The real moments on uranium, and their order, may be quite different, or they may vanish.", "r²SCAN puts the filled 5f levels of uranium too high and the empty ones too low, which can close a gap, and then makes its magnetic order unreliable.", "The ground state's two gaps alone don't show whether spin–orbit coupling has inverted the bands.", "r²SCAN+rVV10 can give a metal moments that are too large, or that the real one lacks, and can choose the wrong order."], "caution": "Some of these results are doubtful; see the notes after them.", "values": {"band_gap_eV": 2.34, "gap_type": "direct", "valence_top_at": "zone-boundary point k = (0, 1, 0)", "conduction_bottom_at": "zone-boundary point k = (0, 1, 0)", "least_direct_gap_eV": 2.34, "band_gap_with_spin_orbit_eV": null}, "structure": {"cell": {"a": 7.056, "b": 12.256, "c": 8.313, "beta": 106.2}, "sites": [["Cs", "2a", 0, 0, 0], ["Cs", "4g", 0, 0.3423, 0], ["Li", "2d", 0, 0.5, 0.5], ["U", "4h", 0, 0.167, 0.5], ["S", "4i", 0.2114, 0, 0.6779], ["S", "8j", 0.2371, 0.3235, 0.6845]], "relaxed_in": "r²SCAN+rVV10", "starting_structure": "a calculated one from the Alexandria database"}, "ground_state": {"method": "r²SCAN+rVV10", "program": "dft", "energy_above_hull_meV_per_atom": 13, "band_gap_eV": 0.0, "band_gap_with_spin_orbit_eV": 0.12, "magnetic_order": "ferromagnetic", "kind_of_order_is_decided_in_this_method": false}, "notes_on_the_results": {"notes": ["Both edges belong to the majority spin.", "HSE06's state is the lower of two that were found with the d or f orbitals filled differently, by 53 meV per atom.", "The structure was relaxed as a metal's, since r²SCAN+rVV10 leaves it no gap.", "The remaining notes are on the crystal's structure and ground state.", "The magnetic order is undecided, since the lowest states are too close to rank with confidence.", "The ground state's bands, in r²SCAN+rVV10, touch or overlap only slightly, and that functional can close a real gap."]}, "run_times": {"this_property": ["HSE06 single point with band energies (12 atoms, 48 k-points, bands at 12 k-points, spin-polarised): 11 min on 16 vCPUs (AMD EPYC).", "HSE06 single point with band energies (12 atoms, 48 k-points, bands at 12 k-points, spin-polarised): 17 min on 32 vCPUs (AMD EPYC).", "PBEsol+U single point, 2 runs (12 atoms, 8 k-points, spin-polarised): 16 s to 2.2 min each on 4 vCPUs (Intel Xeon).", "PBEsol+U search for the lowest filling of the orbitals (12 atoms, 8 k-points, spin-polarised, light settings): 3.9 min on 4 vCPUs (Intel Xeon).", "Together these used 13 vCPU-hours."]}}